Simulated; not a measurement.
{"formula": "Ba3Mn2PtO9", "space_group": "R-3m", "property": "effective masses", "method": {"name": "r²SCAN+U without spin–orbit coupling or phonons, as the bare bands' conductivity masses, averaged over each edge's carriers at 300 K", "program": "The DFT code and BoltzTraP2 26.3.1"}, "notes": ["A carrier's mass is the harmonic mean over directions.", "The distance to the next band is the least at one k-point, among the states within 0.1 eV of the edge.", "Spin–orbit coupling on its heavy atoms can change the masses markedly.", "The moments are held in their order, which a real crystal may have lost at 300 K. Another order, even of nearly the same energy, can halve or double a heavy mass.", "These masses can depend strongly on the U, and with the same U two codes differed by a quarter in one of our tests. Real carriers in such a crystal may hop as small polarons, which are left out.", "Coordinates of k are in the reciprocal axes of the conventional cell.", "The remaining notes are on the crystal's structure and ground state.", "In our tests on oxides, the gap in r²SCAN with a U missed measured ones by 0.5 eV on average, and was about as often too wide as too narrow.", "With spin–orbit coupling a gap in r²SCAN+U is usually too narrow, so it needn't be nearer the real one than the gap without.", "r²SCAN+U can choose the wrong magnetic order, or give one to a crystal that really has none."], "caution": "Some of these results are doubtful; see the notes after them.", "values": {"electron_mass_mₑ": 3.0, "electron_masses_by_direction_mₑ": {"in the ab plane": 2.1, "along c": 14}, "electron_density_of_states_mass_mₑ": 8.1, "effective_density_of_conduction_states_at_300_K_per_cm3": 5.7e+20, "conduction_bottom_at": "near k = (0.29, 0.33, 1.13)", "distance_to_the_next_conduction_band_of_its_spin_eV": 0.19, "hole_mass_mₑ": 4.1, "hole_masses_by_direction_mₑ": {"in the ab plane": 5.4, "along c": 2.7}, "hole_density_of_states_mass_mₑ": 11, "effective_density_of_valence_states_at_300_K_per_cm3": 9.3e+20, "valence_top_at": "zone-boundary point k = (0, 0.5, 1)", "distance_to_the_next_valence_band_of_its_spin_eV": 0.0}, "structure": {"cell": {"a": 5.663, "c": 21.804}, "sites": [["Ba", "3a", 0, 0, 0], ["Ba", "6c", 0, 0, 0.2228], ["Mn", "6c", 0, 0, 0.3793], ["Pt", "3b", 0, 0, 0.5], ["O", "9e", 0.5, 0, 0], ["O", "18h", 0.1495, 0.8505, 0.5633]], "relaxed_in": "r²SCAN+U (U = 1.7 eV on Mn)", "starting_structure": "a guess, made by putting other elements into another crystal's structure, and relaxing or resizing it with learned potentials"}, "ground_state": {"method": "r²SCAN+U", "program": "dft", "energy_above_hull_meV_per_atom": 7, "magnetic_order": "antiferromagnetic"}, "notes_on_the_results": {"notes": ["The gap of these bands, 1.88 eV, is well under HSE06's, 3.13, but HSE06 can overstate the gaps of such compounds, so either may be the nearer."], "on_the_method": {"known_error": "We have no test on magnets or on bands as narrow as its holes', whose masses depend strongly on the functional and the U, and whose real carriers often hop as small polarons."}}, "run_times": {"this_property": ["r²SCAN+U single point with band energies, 5 runs (15 atoms, 196 k-points, spin-polarised): from 18 s (bands at 40 k-points) to 71 s (bands at 320 k-points) on 16 vCPUs (AMD EPYC), summing to 4.1 min.", "r²SCAN+U single point with band energies (15 atoms, 196 k-points, bands at 1 k-point, spin-polarised): 34 s on 4 vCPUs (AMD EPYC).", "BoltzTraP2, band interpolation and Boltzmann transport (15 atoms, 10 bands, 437 irreducible k-points): 13 s on 4 vCPUs (AMD EPYC).", "Together these used 68 vCPU-minutes."]}}